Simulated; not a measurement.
{"formula": "BaCa2In6O12", "space_group": "P-6", "property": "refractive index and optical absorption", "method": {"name": "r²SCAN by independent particles, moved to HSE06's gap, without excitons, local fields, phonons or spin–orbit coupling", "program": "dft", "known_error": "In our tests on 54 crystals with direct gaps over 1.2 eV, it missed the refractive index measured below the gap by 3% on average, while Abbe numbers were about a quarter too high, and absorption near the edge was often only half the measured."}, "notes": ["The onsets share the error of HSE06's gap. In our tests on 31 oxides and halides of Zn, Cd, Ga, In, Ge, Sn or Sb, HSE06's gap was nearly always narrower than the measured one, by 0.55 eV on average.", "The remaining notes are on the crystal's structure and ground state.", "The gap in r²SCAN is typically 20 to 30% too narrow, by our tests."], "values": {"refractive_index_at_long_wavelengths": 1.99, "electronic_permittivity": 3.95, "refractive_index_at_589_nm": 2.03, "refractive_index_at_589_nm_by_polarisation": {"across c": 2.03, "along c": 2.05}, "birefringence_at_long_wavelengths": 0.02, "birefringence_at_589_nm": 0.019, "abbe_number": 29, "onset_of_direct_absorption_at_1_per_μm_eV": 3.89, "onset_above_band_gap_eV": 0.28, "onset_of_direct_absorption_at_10_per_μm_eV": 4.62, "direct_absorption_at_589_nm_per_μm": 0, "efficiency_of_an_ideal_solar_cell_0.5_μm_thick_by_direct_absorption_percent": 0.2}, "structure": {"cell": {"a": 9.907, "c": 3.249}, "sites": [["Ba", "1a", 0, 0, 0], ["Ca", "1c", "1/3", "2/3", 0], ["Ca", "1f", "2/3", "1/3", 0.5], ["In", "3j", 0.005, 0.353, 0], ["In", "3k", 0.3525, 0.3483, 0.5], ["O", "3j", 0.1126, 0.8019, 0], ["O", "3j", 0.5316, 0.3975, 0], ["O", "3k", 0.1304, 0.5285, 0.5], ["O", "3k", 0.2859, 0.1017, 0.5]], "relaxed_in": "r²SCAN", "starting_structure": "a calculated one from the Alexandria database"}, "ground_state": {"method": "r²SCAN", "program": "dft", "energy_above_hull_meV_per_atom": 0, "magnetic_order": "none"}, "notes_on_the_results": {"notes": ["Every transition is moved up by 0.86 eV, which makes the least direct gap 3.62 eV, as in HSE06. That is also its band gap, to within 0.02 eV.", "The transition across r²SCAN's least direct gap, at Γ, is forbidden or nearly so: its Kane energy 2|p|²/m is under 0.01 eV. The first transition at that point whose mean Kane energy is 1 eV or more lies 0.15 eV higher.", "Some polarisation reaches 1 per μm at 3.84 eV, and at 4.02 eV all of them do, a spread of 0.18 eV. By axis, it is first reached at 3.84 eV across c and 4.02 eV along c.", "Up to 11 eV, the mean ε₂, smoothed by 0.1 eV, has peaks of 4.3 at 8.7 eV and 4.6 at 10.7 eV."]}, "run_times": {"this_property": ["HSE06 single point with band energies (21 atoms, 63 k-points, bands at 5 k-points): 53 s on 16 vCPUs (AMD EPYC).", "r²SCAN single point with independent-particle optics (21 atoms, 81 k-points, 166 bands, k·p interpolation between the k-points): 1.8 min on 4 vCPUs (AMD EPYC).", "r²SCAN single point with independent-particle optics (21 atoms, 81 k-points, 1 k-point for the optics, 48 empty bands): 32 s on 4 vCPUs (AMD EPYC).", "Together these used 23 vCPU-minutes."]}}